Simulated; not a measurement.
{"formula": "SrMg2Ag3", "space_group": "Cmcm", "property": "optical response and colour of a metal", "method": {"name": "r²SCAN", "program": "dft", "known_error": "In our tests on 21 metals, its reflectance near 633 nm missed the measured one by 4 percentage points in the median, but by 19 to 28 in copper, TiN and AuAl₂, and in an earlier test by 38 in VN."}, "notes": ["The spectrum is that of independent particles, without local fields or spin–orbit coupling. The free electrons' damping isn't calculated, but taken as 0.1 eV. The transitions between bands are smeared by 0.1 eV, and their lifetimes, which would smooth peaks and dips, are left out.", "A reflectance is a flat surface's at normal incidence, and the colour is that of its mirror reflection in daylight. They and ε are means over polarisations. The film is free-standing and has that mean ε, and the sunlight is AM1.5G. The sphere is far smaller than the wavelength, and a value for a range is a mean over photon energy.", "r²SCAN puts the filled d bands of Ag too high, so any transitions from them begin too low, in a true metal by some tenths of an eV.", "The lowest plasmon is taken as the first energy at which ε₁ rises through zero with an ε₂ under 2, or under 5 if that zero is sharp. The strongest peak of energy loss can lie far higher. Over 8 eV ε₁ often grazes zero, so the plasmon can be many eV wide, and another zero could have counted. Its energy hasn't been tested against measurement."], "structure": {"cell": {"a": 10.851, "b": 9.179, "c": 5.788}, "sites": [["Sr", "4c", 0, 0.201, 0.25], ["Mg", "8e", 0.2822, 0, 0], ["Ag", "4c", 0, 0.5647, 0.25], ["Ag", "8g", 0.1904, 0.768, 0.25]], "relaxed_in": "r²SCAN", "starting_structure": "a calculated one from the Alexandria database"}, "values": {"unscreened_plasma_energy_of_free_electrons_eV": 4.46, "least_unscreened_plasma_energy_over_polarisations_eV": 3.84, "polarisation_of_plasmon_and_onset": "along b", "lowest_plasmon_eV": 8.03, "interband_onset_eV": null, "reflectance_percent": {"450 nm": 71, "550 nm": 77, "633 nm": 80, "650 nm": 80}, "permittivity_at_633_nm": {"ε1": -16, "ε2": 9.2}, "interband_ε2": {"0.5 eV": 91, "0.75 eV": 53, "1 eV": 43, "1.25 eV": 31, "1.5 eV": 19, "2 eV": 8.5, "3 eV": 3.6, "5 eV": 3.1}, "plasmonic_quality_−ε1/ε2_at_633_nm": 1.7, "colour_CIELAB": {"L*": 90, "a*": 0, "b*": 4, "C*": 4}, "sunlight_absorbed_by_an_opaque_piece_percent": 22, "daylight_through_a_10_nm_film_percent": 39, "width_of_hyperbolic_range_eV": 0.0, "absorption_of_a_small_sphere_in_water_um2_per_um3": {"400 to 700 nm": 26, "700 to 1350 nm": 2.9}, "mean_interband_ε2_from_800_to_2500_nm": 43}, "ground_state": {"method": "r²SCAN", "program": "dft", "energy_above_hull_meV_per_atom": 55, "magnetic_order": "none"}, "notes_on_the_results": {"notes": ["The free electrons' plasma energy is 4.46 eV (3.8 along a, 4.9 along b and 4.6 along c). The plasmon is given for light polarised along b, where the crystal conducts best. With the transitions between bands, the lowest plasmon lies at 8.03 eV, where that polarisation's ε₁ rises through zero and ε₂, with the free electrons' part, is 1.1.", "Up to 8 eV, the mean ε₂ of the transitions between bands has a local peak of 3.1 at 5.0 eV. For light polarised along b, the ε₂ of the transitions between bands is already over 1 at 0.3 eV, the lowest energy that is looked at, so no onset is given. A clear window, in which it stays under 1 just above the plasmon, is looked for only where the plasmon lies under 5 eV.", "At 633 nm, by axis, ε is −13 + 14i along a, −17 + 6.3i along b and −17 + 7.4i along c. Depending on the polarisation, it reflects 71% along a, 85% along b and 83% along c, a contrast of 14 points.", "Between 0.5 and 5 eV, a small sphere of it in water absorbs with its most prominent peak at 3.71 eV, where its cross-section for each volume is 161 μm² per μm³ and ε is −3.1 + 1.9i. The sphere's plasmon needs ε₁ near −3.5 and a small ε₂."]}, "run_times": {"this_property": ["r²SCAN single point with independent-particle optics (12 atoms, 200 k-points, 100-point k-mesh for the optics, 180 bands, k·p interpolation between the k-points): 3.9 min on 4 vCPUs (Intel Xeon)."]}}